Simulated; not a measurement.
{"formula": "CaSnO3", "space_group": "Imma", "property": "refractive index and optical absorption", "method": {"name": "r²SCAN by independent particles, moved to HSE06's gap, without excitons, local fields, phonons or spin–orbit coupling", "program": "dft", "known_error": "In our tests on 54 crystals with direct gaps over 1.2 eV, it missed the refractive index measured below the gap by 3% on average, while Abbe numbers were about a quarter too high, and absorption near the edge was often only half the measured."}, "notes": ["The onsets share the error of HSE06's gap. In our tests on 31 oxides and halides of Zn, Cd, Ga, In, Ge, Sn or Sb, HSE06's gap was nearly always narrower than the measured one, by 0.55 eV on average.", "The remaining notes are on the crystal's structure and ground state.", "The gap in r²SCAN is typically 20 to 30% too narrow, by our tests."], "structure": {"cell": {"a": 5.64, "b": 7.916, "c": 5.608}, "sites": [["Ca", "4e", 0, 0.25, 0.4782], ["Sn", "4a", 0, 0, 0], ["O", "4e", 0, 0.25, 0.8907], ["O", "8g", 0.25, 0.0618, 0.25]], "relaxed_in": "r²SCAN", "starting_structure": "a calculated one from the Open Quantum Materials Database"}, "values": {"refractive_index_at_long_wavelengths": 1.91, "electronic_permittivity": 3.65, "refractive_index_at_589_nm": 1.95, "refractive_index_at_589_nm_by_polarisation": {"along a": 1.94, "along b": 1.95, "along c": 1.96}, "birefringence_at_long_wavelengths": 0.027, "birefringence_at_589_nm": 0.027, "abbe_number": 35, "onset_of_direct_absorption_at_1_per_μm_eV": 4.2, "onset_above_band_gap_eV": 0.23, "onset_of_direct_absorption_at_10_per_μm_eV": 4.91, "direct_absorption_at_589_nm_per_μm": 0, "efficiency_of_an_ideal_solar_cell_0.5_μm_thick_by_direct_absorption_percent": 0.0}, "ground_state": {"method": "r²SCAN", "program": "dft", "energy_above_hull_meV_per_atom": 30, "magnetic_order": "none"}, "notes_on_the_results": {"notes": ["Every transition is moved up by 0.89 eV, which makes the least direct gap 4.08 eV, as in HSE06. The band gap in HSE06 is 3.97 eV, and without phonons nothing is absorbed between the two.", "The transition across r²SCAN's least direct gap, at Γ, is forbidden or nearly so: its Kane energy 2|p|²/m is under 0.01 eV. The first transition at that point whose mean Kane energy is 1 eV or more lies 0.06 eV higher.", "Some polarisation reaches 1 per μm at 4.14 eV, and at 4.61 eV all of them do, a spread of 0.47 eV. By axis, it is first reached at 4.14 eV along a, 4.39 eV along b and 4.61 eV along c.", "Up to 11 eV, the mean ε₂, smoothed, has a peak of 5.2 at 8.8 eV.", "The remaining notes are on the crystal's structure and ground state.", "The crystal lies 30 meV per atom above another structure of this formula, a measured one (COD 9015404) in space group Pnma."]}, "run_times": {"this_property": ["HSE06 single point with band energies (10 atoms, 48 k-points, bands at 6 k-points): 13 s on 16 vCPUs (AMD EPYC).", "r²SCAN single point with independent-particle optics, 2 runs (10 atoms, 5×5×5 k-mesh): 11 s (1 k-point for the optics, 26 empty bands) and 88 s (39 empty bands) on 4 vCPUs (AMD EPYC).", "Together these used 10 vCPU-minutes."]}}